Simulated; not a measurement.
{"formula": "CdBeSe2", "space_group": "Pna2_1", "property": "Seebeck coefficient against doping and temperature", "of": {"carriers": "holes"}, "method": {"name": "Boltzmann equation at a constant relaxation time, on HSE06's bands with spin–orbit coupling, as our own script fitted them to its levels and r²SCAN's", "program": "The DFT code and BoltzTraP2 26.3.1", "known_error": "In our only tests with gaps over 1 eV in r²SCAN, on three oxides and TiCoSb, whose gaps reach 2.2 eV, it fell short of all 14 measured coefficients, typically by a third. Our checks add no k-points between the lines that a note describes, so a value can occasionally be off by several times what they show, above all where many bands cross near an edge, as in a supercell."}, "notes": ["Each mass is that of one parabolic band with as many holes and the same conductivity or Seebeck coefficient.", "The values without an axis are for grains of all orientations side by side.", "While one sign of carrier conducts, the coefficient depends on how the relaxation time changes with energy, and not on its length. The second set of values has scattering in proportion to the density of states, which in doped crystals missed measurements by more, nearly always falling short, and sometimes had the wrong sign.", "The highest power factor is sought among the dopings of 10¹⁷ to 10²¹ per cm³ that give the coefficient the carriers' own sign, and leave the Fermi level within 0.5 eV of the gap.", "Doping only moves the Fermi level in the static crystal's bands, which is crude at 10²¹ per cm³. Phonon drag and polarons are left out, and whether the crystal can be so doped or so heated isn't calculated.", "The remaining notes are on the crystal's structure and ground state.", "The gap in r²SCAN is typically 20 to 30% too narrow, by our tests."], "values": {"net_doping_per_cm3": [1e+18, 1e+19, 1e+20, 1e+21], "seebeck_coefficient_microvolt_per_K": {"300 K": [458, 271, 128, 37], "600 K": [586, 390, 208, 74], "900 K": [651, 454, 263, 106]}, "seebeck_coefficient_with_scattering_by_density_of_states_microvolt_per_K": {"300 K": [369, 183, 68, 7], "600 K": [494, 300, 134, 22], "900 K": [564, 368, 184, 40]}, "seebeck_coefficient_by_axis_microvolt_per_K": {"a": {"300 K": [438, 250, 112, 35], "600 K": [565, 370, 193, 70], "900 K": [636, 439, 251, 101]}, "b": {"300 K": [463, 276, 133, 38], "600 K": [591, 395, 212, 74], "900 K": [655, 458, 266, 107]}, "c": {"300 K": [505, 314, 148, 39], "600 K": [613, 415, 225, 77], "900 K": [668, 470, 276, 110]}}, "conductivity_over_relaxation_time_1e18_per_ohm_m_s": {"300 K": [0.039, 0.37, 3.2, 26], "600 K": [0.032, 0.32, 3.1, 25], "900 K": [0.029, 0.29, 2.8, 23]}, "conductivity_over_relaxation_time_by_axis_1e18_per_ohm_m_s": {"a": {"300 K": [0.059, 0.56, 4.1, 27], "600 K": [0.042, 0.41, 3.7, 26], "900 K": [0.034, 0.34, 3.2, 24]}, "b": {"300 K": [0.034, 0.33, 3.0, 25], "600 K": [0.03, 0.3, 2.9, 24], "900 K": [0.028, 0.28, 2.7, 22]}, "c": {"300 K": [0.022, 0.22, 2.6, 24], "600 K": [0.025, 0.25, 2.6, 23], "900 K": [0.025, 0.25, 2.5, 22]}}, "fermi_level_below_the_valence_band_top_eV": {"300 K": [-0.07, 0.0, 0.09, 0.31], "600 K": [-0.21, -0.09, 0.05, 0.29], "900 K": [-0.38, -0.2, -0.01, 0.27]}, "conductivity_mass_in_electron_masses": {"300 K": [0.73, 0.76, 0.88, 1.1], "600 K": [0.87, 0.88, 0.92, 1.1], "900 K": [0.98, 0.98, 1.0, 1.2]}, "seebeck_mass_in_electron_masses": {"300 K": [0.76, 0.8, 1.1, 1.2], "600 K": [1.0, 1.0, 1.1, 1.3], "900 K": [1.1, 1.1, 1.2, 1.3]}, "highest_power_factor_over_relaxation_time_1e10_W_per_m_K2_s": {"300 K": 5.5, "600 K": 16, "900 K": 27}, "doping_at_that_power_factor_per_cm3": {"300 K": 2e+20, "600 K": 3e+20, "900 K": 5e+20}, "seebeck_coefficient_at_that_power_factor_microvolt_per_K": {"300 K": 103, "600 K": 132, "900 K": 144}, "gap_of_these_bands_eV": 2.69}, "structure": {"cell": {"a": 6.785, "b": 8.032, "c": 6.525}, "sites": [["Cd", "4a", 0.0887, 0.1227, 0], ["Be", "4a", 0.0719, 0.6258, 0.0014], ["Se", "4a", 0.0534, 0.5982, 0.6575], ["Se", "4a", 0.109, 0.1518, 0.5961]], "relaxed_in": "r²SCAN", "starting_structure": "a calculated one from the Alexandria database"}, "ground_state": {"method": "r²SCAN", "program": "dft", "energy_above_hull_meV_per_atom": 26, "magnetic_order": "none"}, "notes_on_the_results": {"notes": ["The bands are r²SCAN's, corrected by a fit to HSE06's own levels at 38 k-points. Near the edges the fit misses a point that is left out of it by about 1 meV, on average.", "The bands have a gap of 2.69 eV, against a gap of 2.27 eV in r²SCAN with spin–orbit coupling.", "Within 0.3 eV of their top, the valence bands have maxima at Γ (one valley) and at Γ (one valley, 0.07 eV lower).", "The sums count the calculated bands' states within 1.2 eV of the band edges, with BoltzTraP2's limit on the Fermi function's argument (fd._FD_XMAX) set to 60. For the second set, our script finds the mean squared velocity at each energy in bins of 0.005 meV, on up to eight randomly shifted k-meshes.", "BoltzTraP2 interpolated the bands from 343 k-points that symmetry leaves distinct, and misses further points near the edges by about 1 meV. The crystal's lattice planes lie up to 8.0 Å apart, so each k-point near a band edge was put on a line of 12 across the zone, at right angles to those planes. As a check, the sums were repeated with lines of half as many, and with a Fourier series that is smoother from one line to the next, each time with other random shifts. That changes the given tables of Seebeck coefficients and conductivities by 4% or less, with a coefficient's size taken as at least 86 μV/K and at most 500."]}, "run_times": {"this_property": ["r²SCAN+SOC single point with band energies, 5 runs (16 atoms, 36 k-points): from 13 s (bands at 4 k-points) to 73 s (bands at 54 k-points) on 16 vCPUs (AMD EPYC), summing to 3.3 min.", "Gaussian-process model of a hybrid's correction to the bands, 3 runs: 1 to 2 s each on 4 vCPUs (Intel Xeon), summing to 5 s.", "HSE06+SOC single point with band energies, 5 runs (16 atoms, 18 k-points, bands at 6 k-points, light settings): 2.6 to 3.0 min each on 32 vCPUs (AMD EPYC), summing to 14 min.", "r²SCAN+SOC single point with band energies, 4 runs (16 atoms, 36 k-points): from 2.8 min (bands at 63 k-points) to 6.7 min (bands at 64 k-points) on 16 vCPUs (Intel Xeon), summing to 18 min.", "BoltzTraP2, band interpolation and Boltzmann transport, 3 runs (16 atoms, 20 bands): from 25 s to 63 s (both of those: 343 irreducible k-points) on 4 vCPUs (AMD EPYC), summing to 2.4 min.", "BoltzTraP2, band interpolation and search for valleys (16 atoms, 20 bands, 94 irreducible k-points): 5 s on 4 vCPUs (AMD EPYC).", "Together these used 13 vCPU-hours."]}}